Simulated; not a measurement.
{"film": "amorphous In–Ga–Zn oxide (In:Ga:Zn = 5:1:3)", "defect": "one added H", "method": "Plane-wave PAW DFT in VASP 6.6.1, with the potentials In_d, Ga_d_GW, Zn, O and H, at 450 eV, in a periodic amorphous cell of about 72 metal atoms, made self-consistent at the one k-point (¼, ¼, ¼). Each run begins with a rough one in PBEsol, which in a charged cell gives a BRMIX warning, as it starts from neutral atoms. Every run is a single point at a structure that r²SCAN relaxed in our DFT code, in a cell that a learned potential had quenched. A defect's structure is a minimum from a search about one site. It needn't be the lowest there, nor its charge the stable one. The cell has one defect for about 100 O, and a uniform background cancels any charge. Its O are matched to the perfect film's by the least movement, which also names any vacant site, and a distance from the defect is from the nearest of that site and its H. r²SCAN and LAK are meta-GGAs, and HSE06 is a screened hybrid. A shift is a core electron's binding energy, as XPS sees it, less its element's mean in the perfect cell. An initial-state shift has no hole, and is that of the depth of r²SCAN's 1s level, for the metals too. A shift with the hole comes from the cost in total energy of taking an electron from one atom's O 1s, In 3d, Ga 2p or Zn 2p shell and out of the cell, while the valence electrons relax, without spin, and the atoms and the other core electrons are held. That cost less the 1s level's depth is set against its mean over eight O, or two atoms of that metal, drawn at random from the perfect cell, and the difference is added to the initial-state shift. A defect's cell is aligned with the perfect one on the levels of the half of the atoms that lie furthest from the defect. The atoms described are any hydroxyl's O, the nearest metal to any H on metal and, where electrons are trapped, the nearby metal or pair of metals whose spheres gain most s electrons in r²SCAN. Beside an H, those must also match the metals that hold the electrons in our DFT code. If that leaves no O or no metal, the most changed one is added, which is that within 4 Å whose 1s level the defect moves most, up or down. In, Ga and Zn count as bonded to O within 2.65, 2.35 and 2.5 Å, and to H within 2.45, 2.2 and 2.25, and H to O within 1.3.", "film's_making": "The film is modelled by 6 cubic, periodic and stoichiometric cells of 168 atoms, with no surface and no hydrogen of their own. A learned potential cooled each from a melt, at 10 K/ps from 1,900 to 700 K, at no pressure. 2 more of this film's cells were dropped for beginning to crystallise. r²SCAN relaxed the cells to zero pressure, though a cube keeps a shear stress of about 1 GPa, and aged them: it put a vacancy (neutral, and +2) or a proton at each O, or a hydride beside each metal atom, relaxed, undid that and relaxed again, and kept any form that was over 0.04 eV lower with no O–O or metal–metal bond. A wider search can still find lower ones. A sputtered or ALD film isn't made so, and its structure may differ.", "known_errors": "An initial-state shift can have the wrong sign beside a defect: in our first 450 or so defects, r²SCAN's hole added 0.4 to 1.0 eV at a hydroxyl, and took 0.3 to 1.0 eV from a metal with trapped electrons, 0.2 ± 0.1 from a hydride's metal and 0.1 ± 0.2 from an O beside a vacancy. Beside a charged defect that was alone, with no free carriers, the shifts would be roughly 0.2 eV higher for each positive charge and lower for each negative one, which can be 100% of them, and that isn't added. The few drawn atoms leave the zero of the shifts with a hole unsure by about 0.04 eV, or 8% of a shift of 0.5 eV. In five defects' cells, a cutoff of 600 eV or four k-points moved r²SCAN's shifts by at most 0.01 eV, or 2% of their mean size. Between gases, such shifts were within about 5% of those of PySCF with all electrons, though each metal had only two or three gases. No larger cell was tried, and no second code has repeated a film.", "lab_check": "Against hydroxyls' measured O 1s shifts in eight crystalline hydroxides and oxyhydroxides, r²SCAN's were 14% (0.16 eV) off on average, mostly too small, which passes our bar of 25%. LAK's and HSE06's were 12% off. In amorphous InGaZnO₄, ZnGa₂O₄ and ZnAl₂O₄, seven separations of O 1s from a metal's line, less the same in that metal's own oxide, were 92% (0.23 eV) off in r²SCAN, which misses that bar, though the sources themselves scatter by 0.1 to 0.3 eV. The shifts of metal–metal bonds in GaSe and InSe had the right sign and were 33% too small, but are too few for a test. No shift at a vacancy or a hydride was checked.", "series": "XPS shifts: added H atoms in amorphous In–Ga–Zn oxide (In:Ga:Zn = 5:1:3)", "cell": {"name": "cell 3, site 114", "atoms_with_no_defect": "In40 Ga8 Zn24 O96", "side_Å": 12.96, "film's_density_g/cm³": 6.31}, "charge": "+1", "hydrogen_is": "a hydroxyl", "atoms_within_4_Å_of_the_defect_or_described_below,_by_their_numbers_in_this_cell,_xyz_in_Å": "H 168: 0.00 0.00 0.00; O 114: -0.06 -0.34 -0.92; O 127: -0.47 1.48 1.06; In 30: -0.49 1.60 -1.86; In 18: 1.67 -1.58 -1.39; Zn 57: -1.41 -2.25 -0.90; In 3: -2.58 1.12 0.83; In 37: 1.34 2.51 0.88; O 82: 2.28 -1.82 0.65; O 156: 1.27 2.47 -1.27; O 79: -1.53 -2.47 1.14; O 87: 0.50 -0.30 3.12; O 109: -2.53 1.60 -1.22; Zn 66: -1.10 -1.44 2.71; Ga 40: -0.45 1.29 2.96; O 138: 2.90 1.20 1.20; O 81: 0.29 -3.25 -0.95; O 74: -2.20 0.22 2.69; In 4: 2.52 -0.62 2.37; O 124: -2.24 -1.50 -2.45; O 73: 2.62 0.09 -2.66; O 121: -3.80 -0.54 0.15", "atoms": [{"line": "O 1s of atom 114", "is": "a hydroxyl's O", "neighbours_(and_how_many_O_each_metal_has)": "In at 2.18 Å (6 O), In at 2.20 Å (5 O), Zn at 2.33 Å (5 O); H at 0.983 Å", "from_the_defect_Å": 0.98, "in_the_perfect_film": "Zn at 2.06 Å (5 O), In at 2.09 Å (5 O), In at 2.12 Å (6 O), In at 2.46 Å (5 O)", "moved_from_there_Å": 0.63, "initial-state_shift_in_r²SCAN_eV": 1.08, "of_which_the_change_from_the_perfect_film_eV": 1.15, "shift_with_the_hole_eV": {"r²SCAN": 1.68, "LAK": 1.85, "HSE06": 1.72}}, {"line": "In 3d of atom 30", "is": "the most changed metal within 4 Å", "neighbours": "O at 2.06, 2.13, 2.15, 2.17 and 2.20 Å; nearest metal In at 3.19 Å", "from_the_defect_Å": 2.5, "in_the_perfect_film": "O at 2.06, 2.09, 2.15, 2.19 and 2.31 Å; nearest metal In at 3.18 Å", "moved_from_there_Å": 0.17, "initial-state_shift_in_r²SCAN_eV": 0.34, "of_which_the_change_from_the_perfect_film_eV": 0.18, "shift_with_the_hole_eV": {"r²SCAN": 0.33, "LAK": 0.38, "HSE06": 0.34}}], "other_atoms_within_4_Å": {"columns": "the atom (and its neighbours), its distance from the defect in Å, its initial-state shift in r²SCAN, and the change in that from the perfect film, in eV", "rows": ["O 127 (In2Ga) 1.88 -0.01 0.15", "In 18 (6 O) 2.68 0.49 0.15", "Zn 57 (5 O) 2.80 -0.03 0.09", "In 3 (5 O) 2.94 -0.15 0.04", "In 37 (5 O) 2.98 -0.27 0.05", "O 82 (In3) 2.99 -0.29 -0.03", "O 156 (In3) 3.06 0.00 0.04", "O 79 (In2Zn2) 3.12 0.40 0.15", "O 87 (In2GaZn) 3.17 -0.01 0.03", "O 109 (In4) 3.23 0.35 0.10", "Zn 66 (4 O) 3.26 -0.07 0.08", "Ga 40 (5 O) 3.26 0.23 0.02", "O 138 (In3) 3.36 -0.04 0.01", "O 81 (In3Zn) 3.40 0.23 0.16", "O 74 (InGaZn2) 3.48 -0.09 0.00", "In 4 (6 O) 3.51 -0.01 0.02", "O 124 (In2Zn, was In2GaZn) 3.64 -0.13 -0.11", "O 73 (In3Zn) 3.74 0.22 0.05", "O 121 (In4) 3.84 0.51 -0.01"]}, "initial-state_shifts_in_r²SCAN_of_the_cell's_95_O_other_than_a_hydroxyl's": {"mean_change_from_the_perfect_film_of_the_12_within_4_Å_eV": 0.05, "greatest_eV": {"here": 0.99, "at_the_same_sites_in_the_perfect_film": 0.79}, "number_over_+0.8_eV": {"here": 1, "at_the_same_sites_in_the_perfect_film": 0}}, "rough_addition_to_the_shifts_beside_the_defect_if_it_were_alone,_with_no_background_or_free_carriers,_as_a_point_charge_in_the_film's_calculated_static_permittivity_eV": 0.18, "mean_seconds_for_one_hole_on_16_vCPUs,_with_the_last_two_starting_from_r²SCAN's_orbitals": {"the start in PBEsol": 270, "r²SCAN": 416, "LAK": 512, "HSE06": 2960}, "run_times": ["r²SCAN ground state, with core levels and field gradients, in VASP, 2 runs (168 to 169 atoms): 543 to 640 s each on 16 vCPUs (Intel Xeon).", "single points with a core hole in r²SCAN, then LAK, then HSE06, in VASP, 2 runs (169 atoms): 2,918 to 5,399 s each on 16 vCPUs (AMD EPYC).", "LAK ground state, with core levels and field gradients, in VASP (169 atoms): 1,061 s on 16 vCPUs (Intel Xeon).", "HSE06 ground state, with core levels and field gradients, in VASP (169 atoms): 4,017 s on 16 vCPUs (AMD EPYC)."]}